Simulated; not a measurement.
{"reaction": "[Fe(H₂O)₆]²⁺ + C₃H₃N₂⁻ ⇌ [Fe(C₃H₄N₂)(OH)(H₂O)₄]⁺ + H₂O", "what": "Binding of C₃H₃N₂⁻, to give Fe(II) with 1 × imidazole, at a net charge of +1", "ligand": {"name": "imidazole", "as_a_neutral_molecule": "C₃H₄N₂", "SMILES_without_its_movable_protons,_and_with_its_donors_numbered": "c1c[n-:1]c[n:2]1"}, "about": "An equilibrium in water at 25 °C and infinite dilution, of the sort that decides what wet etches, cleans and polishes dissolve and keep in solution. A complex here has one central atom, and is given in its lowest form found, with whatever number of bound waters that has. Ions and ligands are crossed to fill series, so many of these species would really precipitate, polymerise or react further, or form too slowly to be seen, and none of that is considered.", "series": ["Binding of C₃H₃N₂⁻, to give M(II) with 1 × imidazole, at a net charge of +1", "Binding of L, with a charge of −1, to give Fe(II) with 1 × L, at a net charge of +1", "Binding of C₃H₃N₂⁻, to give Fe(II) with n × imidazole, at a net charge of +2 − n"], "method": {"solvent": "There are two models of the water, both inside a continuum. The fuller one gives each solute 12 explicit outer waters, beyond any that are bound to its centre. The other has no outer waters. The continuum has no hydrogen bonds, and hydrates small or highly charged ions too weakly, so without outer waters a reaction that neutralises charge is often too favourable by many powers of ten.", "structures": "The learned potential OrbMol-v2, with a cheap continuum and corrections from DFT, searched the number of bound waters, the donors, the protons' places, the shape and the conformation. The lowest forms were then relaxed in B3LYP-D4 by PySCF, in C-PCM water with SMD's radii, with def2-SVP on H to F, def2-TZVP on heavier atoms (less the main groups' f functions), and diffuse functions on N, chalcogens and halogens. They were ranked by their free energy in ωB97M-V, the main method, less 8 kJ/mol for each bound water, which is our estimate of its gain from outer waters. The lowest was given outer waters, as were any close second and any likely form with one or two more bound waters, which may last only among outer ones. The lowest of those was then taken, by that method and the potential's vibrations, or by DFT's own where those were in doubt. It's used in every method. The model with no outer waters uses the form from which that cluster was begun, which needn't be its own lowest. Except under its clusters, a species is described below as it is with no outer waters.", "outer_waters": "The learned potential searched about 250 arrangements of the outer waters on that form, and B3LYP-D4 relaxed the whole of the likeliest cluster in which the solute keeps its protons and ligands. Its vibrations are from one-sided differences of DFT's forces, less the potential's estimate of their anharmonic error. A solute X has the chemical potential of X(H₂O)₁₂, less that of (H₂O)₁₂ at a twelfth of the liquid's concentration. One minimum so stands for the liquid's many arrangements. Bound waters may come off as it relaxes, which leaves more than 12 outer ones, and those further ones are subtracted at water's own chemical potential. The solute's conformation isn't searched again among the waters, so it may keep an inner hydrogen bond that they would really open. A free ligand, or an ion with only water's ligands, usually has the mean of two or three independent searches. Any CCSD(T) value with outer waters is ωB97M-V's, plus what CCSD(T) changes in the reaction without them, in which each proton is for this counted as H₃O⁺ less H₂O. There is none if a species has another form among the waters.", "free_energies": "All methods share the terms for nuclear motion: a rigid rotor with B3LYP-D4's unscaled harmonic vibrations, from differences of its forces, with Grimme's free-rotor entropy for modes under about 100 cm⁻¹. Small imaginary wavenumbers, which waters' nearly free turns often give, count as real. The terms include the spin's multiplicity and the symmetry number, which for a complex and its clusters is that of its donors on the nearest ideal polyhedron, halved if it's chiral and its ligand isn't. A linear complex has the whole molecule's, if that is larger. Other forms, conformers and orbital degeneracy aren't counted. Solutes are at 1 mol/L, and water is the pure liquid.", "energies": "Final energies are single points by PySCF, in the def2-TZVPD basis with density fitting, in SMD's continuum of water at 25 °C, with SMD18's radii for Br and I and at least 2 Å for each metal. Elements past Kr have def2's scalar-relativistic core potentials, and there is no other relativity, no spin–orbit coupling and no counterpoise correction. The second continuum is C-PCM, with 1.2 times the van der Waals radii (1.32 Å for H, and at least 2.4 Å for metals) and no surface tensions. The values in a vacuum are on the same structures. There most ions with two or more negative charges don't bind their last electrons, which only the basis holds in. Open shells are unrestricted. Several fillings of the centre's open shell were tried where its levels lie close.", "water": "With outer waters, a water molecule's chemical potential is the step from (H₂O)₁₂ to (H₂O)₁₃, by the means of about 16 searches of each. Without them, it's that of one molecule in the continuum, at 55.34 mol/L.", "properties": "Charges, spins and Wiberg's bond orders are of ωB97M-V's orbitals in SMD, in intrinsic atomic orbitals that are built on the free atoms' Hartree–Fock orbitals. The frontier levels are that calculation's too, where the lowest empty one is often a diffuse state, and the dipole is about the centre of mass.", "tests": "Of 464 species that were searched again with twice the starts, 13 came out over 14 kJ/mol lower with outer waters, which is 2.5 powers of ten in a constant, and 13 as much higher. The largest fall was 25 kJ/mol. Of 925 searches of outer waters on ions that had several, 1 ended over 25 kJ/mol above their middle one, or the lower of two. Such a stray is left out, but wouldn't be noticed in a complex with a ligand, which nearly always has only one. In 189 reactions with no outer waters, ωB97M-V/def2-QZVPPD was 2.9 kJ/mol from the main method on average (4.2% of their free energies' mean size). In 189 reactions with no outer waters, ωB97M-V by Psi4 was 0.9 kJ/mol from the main method on average (1.3% of their free energies' mean size).", "runs": "The runs below include those on rival forms, whose warnings needn't apply to the forms that are used."}, "results": [{"model": "with 12 outer waters", "equation": "[Fe(H₂O)₆]²⁺ + C₃H₃N₂⁻ ⇌ [Fe(C₃H₄N₂)(OH)(H₂O)₄]⁺ + H₂O", "known_error": "Against 553 binding constants that were measured, or follow from measured constants, ωB97M-V's values with 12 outer waters were 2.5 powers of ten off on average (50% of their mean size), with a mean error of +1.8. The other methods' average misses were: PBE0-D3(BJ) 3.3, r²SCAN-D4 2.9, CCSD(T) 2.5 (on 131). Between like-charged cases that differ only in the ion or the ligand, the 2741 changes were off by 67% of their measured mean size, and 92% of the 1754 of a power of ten or more had the right sign. Within one oxidation state, the 2708 changes were off by 67% of their measured mean size, and 92% of the 1736 of a power of ten or more had the right sign. The check of ωB97M-V, whose marks were 2 powers of ten, 50% and 85%, was missed. For the 270 with a ligand that we class, like this one, as binding by one donor, the mean error was +0.3, with a standard deviation of 1.9. For the 137 with this case's charges, the mean error was +1.3, with a standard deviation of 2.0. For the 8 with this ion, the mean error was +4.6, with a standard deviation of 3.8. For the 24 with this ligand, the mean error was +1.0, with a standard deviation of 1.2.", "scatter": "Independent searches of one solute's outer waters scatter by about 6 kJ/mol, which here is a standard deviation of about 1.3 in the value.", "log₁₀ K of binding": {"ωB97M-V": 10.7, "PBE0-D3(BJ)": 10.9, "r²SCAN-D4": 12.2}, "agreement": "The 3 methods agree in sign, and span 1.5, or 14% of ωB97M-V's value. They share the structures and the model of the water, whose errors aren't in that spread."}, {"model": "with no outer waters", "equation": "[Fe(H₂O)₆]²⁺ + C₃H₃N₂⁻ ⇌ [Fe(C₃H₄N₂)(OH)(H₂O)₄]⁺ + H₂O", "known_error": "Against 553 binding constants that were measured, or follow from measured constants, ωB97M-V's values with no outer waters were 9.3 powers of ten off on average (185% of their mean size), with a mean error of +9.3. The other methods' average misses were: PBE0-D3(BJ) 10.0, r²SCAN-D4 10.1, LC-ωPBE-D3(BJ) 10.4, CCSD(T) 9.1 (on 188). Between like-charged cases that differ only in the ion or the ligand, the 2741 changes were off by 121% of their measured mean size, and 93% of the 1754 of a power of ten or more had the right sign. Within one oxidation state, the 2708 changes were off by 120% of their measured mean size, and 93% of the 1736 of a power of ten or more had the right sign. The check of ωB97M-V, whose marks were 2 powers of ten, 50% and 85%, was missed. For the 270 with a ligand that we class, like this one, as binding by one donor, the mean error was +6.9, with a standard deviation of 5.1. For the 137 with this case's charges, the mean error was +7.7, with a standard deviation of 4.2. For the 8 with this ion, the mean error was +8.9, with a standard deviation of 8.7. For the 24 with this ligand, the mean error was +1.2, with a standard deviation of 1.1.", "log₁₀ K of binding": {"ωB97M-V": 10.8, "PBE0-D3(BJ)": 11.8, "r²SCAN-D4": 12.8, "LC-ωPBE-D3(BJ)": 12.9}, "agreement": "The 4 methods agree in sign, and span 2.1, or 19% of ωB97M-V's value. They share the structures and the model of the water, whose errors aren't in that spread.", "in_another_continuum": {"ωB97M-V in C-PCM": 15.4}}], "free_energy's_parts_kJ_per_mol": {"ωB97M-V energy in a vacuum": -929.8, "ωB97M-V SMD solvation": 856.0, "B3LYP-D4 nuclear motion, with spin and symmetry": 12.1, "total with no outer waters": -61.6, "ωB97M-V change to the model with outer waters": 0.5, "total with 12 outer waters": -61.2}, "species": [{"species": "[Fe(H₂O)₆]²⁺", "spin": "quintet", "spins_tried": ["quintet"], "ωB97M-V_⟨S²⟩": 6.005, "coordination_number": 6, "shape": "octahedral", "bonds_to_the_centre": [{"donor": "H₂O", "B3LYP-D4_lengths_Å": [2.141, 2.148, 2.154, 2.154, 2.155, 2.157], "ωB97M-V_bond_orders": [0.17, 0.17, 0.16, 0.16, 0.16, 0.16]}], "ωB97M-V_charges_e": {"Fe": 1.45, "H₂O, on average": 0.09}, "ωB97M-V_spin_on_the_centre": 3.8, "most_positive_proton": {"on": "O", "ωB97M-V_charge_e": 0.437, "B3LYP-D4_bond_length_Å": 0.971}, "ωB97M-V_levels_eV": {"highest filled": -8.986, "lowest empty": 0.289}, "ωB97M-V_dipole_D": 6.34, "ωB97M-V_SMD_solvation_energy_kJ_per_mol": -913.9, "B3LYP-D4_zero_point_energy_kJ_per_mol": 380.4, "symmetry_number": 24, "searched": {"relaxations by the learned potential": 264, "constitutions ranked by DFT": 10, "forms that DFT began to relax": 6}, "other_forms": [{"form": "[Fe(H₂O)₅]²⁺", "spin": "quintet", "shape": "trigonal bipyramidal", "donors": {"H₂O": 5}, "free_energy_above_it_with_no_outer_waters_kJ_per_mol": {"ωB97M-V": 20.1, "PBE0-D3(BJ)": 16.0, "r²SCAN-D4": 21.0, "LC-ωPBE-D3(BJ)": 14.2}}], "its_clusters_with_outer_waters": [{"hydrogen_bonds_given_to_the_outer_waters": 12, "hydrogen_bonds_taken_from_them": 2, "ωB97M-V_charge_on_them_e": 0.67, "B3LYP-D4_bonds_to_the_centre_Å": {"H₂O": [2.131, 2.146, 2.166, 2.175, 2.197, 2.209]}, "ωB97M-V_chemical_potential_less_that_with_no_outer_waters_kJ_per_mol": -25.3}, {"hydrogen_bonds_given_to_the_outer_waters": 11, "hydrogen_bonds_taken_from_them": 3, "ωB97M-V_charge_on_them_e": 0.6, "B3LYP-D4_bonds_to_the_centre_Å": {"H₂O": [2.154, 2.155, 2.157, 2.172, 2.178, 2.193]}, "ωB97M-V_chemical_potential_less_that_with_no_outer_waters_kJ_per_mol": -16.6}, {"hydrogen_bonds_given_to_the_outer_waters": 12, "hydrogen_bonds_taken_from_them": 3, "ωB97M-V_charge_on_them_e": 0.61, "B3LYP-D4_bonds_to_the_centre_Å": {"H₂O": [2.089, 2.152, 2.157, 2.18, 2.237, 2.241]}, "ωB97M-V_chemical_potential_less_that_with_no_outer_waters_kJ_per_mol": -15.1}]}, {"species": "C₃H₃N₂⁻", "spin": "singlet", "ωB97M-V_most_negative_donor's_charge_e": -0.58, "ωB97M-V_levels_eV": {"highest filled": -7.769, "lowest empty": 1.489}, "ωB97M-V_dipole_D": 1.73, "ωB97M-V_SMD_solvation_energy_kJ_per_mol": -265.9, "B3LYP-D4_zero_point_energy_kJ_per_mol": 152.1, "symmetry_number": 2, "searched": {"relaxations by the learned potential": 132, "constitutions ranked by DFT": 1, "forms that DFT began to relax": 1}, "its_clusters_with_outer_waters": [{"hydrogen_bonds_given_to_the_outer_waters": 0, "hydrogen_bonds_taken_from_them": 4, "ωB97M-V_charge_on_them_e": -0.36, "ωB97M-V_chemical_potential_less_that_with_no_outer_waters_kJ_per_mol": 6.2}, {"hydrogen_bonds_given_to_the_outer_waters": 0, "hydrogen_bonds_taken_from_them": 4, "ωB97M-V_charge_on_them_e": -0.37, "ωB97M-V_chemical_potential_less_that_with_no_outer_waters_kJ_per_mol": -1.5}, {"hydrogen_bonds_given_to_the_outer_waters": 0, "hydrogen_bonds_taken_from_them": 4, "ωB97M-V_charge_on_them_e": -0.36, "ωB97M-V_chemical_potential_less_that_with_no_outer_waters_kJ_per_mol": -8.1}]}, {"species": "[Fe(C₃H₄N₂)(OH)(H₂O)₄]⁺", "spin": "quintet", "spins_tried": ["quintet"], "ωB97M-V_⟨S²⟩": 6.007, "coordination_number": 6, "shape": "octahedral", "opposite_each_other": ["H₂O and H₂O", "H₂O and OH", "H₂O and ring N of C₃H₄N₂"], "bonds_to_the_centre": [{"donor": "ring N of C₃H₄N₂", "B3LYP-D4_lengths_Å": [2.139], "ωB97M-V_bond_orders": [0.21]}, {"donor": "OH", "B3LYP-D4_lengths_Å": [1.965], "ωB97M-V_bond_orders": [0.34]}, {"donor": "H₂O", "B3LYP-D4_lengths_Å": [2.194, 2.224, 2.232, 2.393], "ωB97M-V_bond_orders": [0.14, 0.13, 0.13, 0.09]}], "ωB97M-V_charges_e": {"Fe": 1.39, "C₃H₄N₂": 0.12, "H₂O, on average": 0.06, "OH": -0.75}, "ωB97M-V_spin_on_the_centre": 3.76, "the_ligands'_movable_protons_are_on": {"ring N": 1}, "most_positive_proton": {"on": "O", "ωB97M-V_charge_e": 0.432, "B3LYP-D4_bond_length_Å": 0.971}, "ωB97M-V_levels_eV": {"highest filled": -8.188, "lowest empty": 0.525}, "ωB97M-V_dipole_D": 7.36, "ωB97M-V_SMD_solvation_energy_kJ_per_mol": -293.1, "B3LYP-D4_zero_point_energy_kJ_per_mol": 475.2, "symmetry_number": 1, "searched": {"relaxations by the learned potential": 528, "constitutions ranked by DFT": 48, "forms that DFT began to relax": 12}, "other_forms": [{"form": "[Fe(C₃H₄N₂)(OH)(H₂O)₃]⁺", "spin": "quintet", "shape": "trigonal bipyramidal", "donors": {"ring N of C₃H₄N₂": 1, "H₂O": 3, "OH": 1}, "the_ligands'_movable_protons_are_on": {"ring N": 1}, "free_energy_above_it_with_no_outer_waters_kJ_per_mol": {"ωB97M-V": -8.5, "PBE0-D3(BJ)": -11.3, "r²SCAN-D4": -6.9, "LC-ωPBE-D3(BJ)": -14.2}}, {"form": "[Fe(C₃H₄N₂)(OH)(H₂O)₂]⁺", "spin": "quintet", "shape": "tetrahedral", "donors": {"ring N of C₃H₄N₂": 1, "OH": 1, "H₂O": 2}, "the_ligands'_movable_protons_are_on": {"ring N": 1}, "free_energy_above_it_with_no_outer_waters_kJ_per_mol": {"ωB97M-V": 0.9, "PBE0-D3(BJ)": -6.6, "r²SCAN-D4": 3.3, "LC-ωPBE-D3(BJ)": -11.6}}], "B3LYP-D4_harmonic_wavenumbers_cm⁻¹": "63i 14i 46 63 76 93 100 109 115 122 130 137 139 160 164 170 176 210 228 261 286 317 328 351 356 378 460 475 500 510 568 576 612 654 685 763 854 890 932 952 1072 1095 1135 1192 1276 1372 1452 1530 1569 1570 1573 1578 1579 3264 3282 3288 3586 3599 3757 3758 3761 3811 3816 3834 3834 3837", "B3LYP-D4_atoms_Å": "Fe 0.000 0.000 0.000; C 2.366 1.923 -0.755; C 2.663 3.106 -1.387; N 1.462 3.583 -1.862; C 0.491 2.708 -1.518; N 1.007 1.688 -0.845; H 3.033 1.233 -0.244; H 3.599 3.637 -1.539; H -0.558 2.844 -1.771; O -0.836 1.291 1.618; O 0.343 -1.205 -1.837; O 1.358 -0.930 1.072; O -1.884 0.506 -1.005; O -1.189 -1.901 0.836; H 1.323 4.446 -2.383; H -1.100 0.835 2.432; H -0.244 2.004 1.907; H 0.250 -2.165 -1.734; H 1.215 -1.076 -2.243; H 1.652 -0.446 1.856; H -2.612 0.766 -0.418; H -2.248 -0.186 -1.580; H -0.343 -2.000 1.321; H -1.850 -1.702 1.517", "forms_compared_with_outer_waters": {"about": "Each is from its own search, and as DFT left it. Their free energies are by ωB97M-V and the learned potential's vibrations, and are unsure by about 10 kJ/mol. ", "forms": [{"form": "[Fe(C₃H₄N₂)(OH)(H₂O)₄]⁺", "spin": "quintet", "shape": "octahedral", "donors": {"ring N of C₃H₄N₂": 1, "H₂O": 4, "OH": 1}, "the_ligands'_movable_protons_are_on": {"ring N": 1}, "free_energy_kJ_per_mol": 0}, {"form": "[Fe(C₃H₄N₂)(OH)(H₂O)₃]⁺", "spin": "quintet", "shape": "trigonal bipyramidal", "donors": {"ring N of C₃H₄N₂": 1, "H₂O": 3, "OH": 1}, "the_ligands'_movable_protons_are_on": {"ring N": 1}, "free_energy_kJ_per_mol": 9}]}, "its_clusters_with_outer_waters": [{"hydrogen_bonds_given_to_the_outer_waters": 7, "hydrogen_bonds_taken_from_them": 4, "ωB97M-V_charge_on_them_e": 0.12, "B3LYP-D4_bonds_to_the_centre_Å": {"ring N of C₃H₄N₂": [2.155], "OH": [2.02], "H₂O": [2.202, 2.219, 2.264, 2.271]}, "ωB97M-V_chemical_potential_less_that_with_no_outer_waters_kJ_per_mol": -28.7}], "the_first_cluster's_B3LYP-D4_atoms_Å": "Fe 0.000 0.000 0.000; C 2.197 1.355 -1.822; C 2.475 2.493 -2.540; N 1.322 3.245 -2.497; C 0.402 2.571 -1.773; N 0.901 1.419 -1.349; H 2.839 0.502 -1.618; H 3.364 2.824 -3.068; H -0.600 2.947 -1.577; O -0.288 1.715 1.378; O 0.010 -1.497 -1.708; O 1.654 -0.634 0.970; O -2.006 0.585 -0.696; O -1.107 -1.656 1.076; H 1.182 4.154 -2.935; H -0.548 1.548 2.312; H 0.578 2.189 1.424; H -0.369 -2.345 -1.429; H 0.920 -1.723 -2.041; H 2.383 -0.013 0.824; H -2.719 0.221 -0.130; H -2.183 0.292 -1.620; H -0.927 -1.809 2.036; H -2.072 -1.476 1.033; O 2.515 -2.950 0.219; H 2.216 -2.036 0.564; H 3.268 -3.221 0.764; O -2.885 -0.696 3.853; H -2.187 -1.395 3.887; H -3.481 -0.874 4.596; O 2.182 2.933 1.437; H 2.615 2.670 0.611; H 2.668 2.448 2.149; O 2.521 -2.218 -2.385; H 2.544 -2.987 -2.975; H 2.670 -2.581 -1.475; O 0.026 -4.135 0.440; H -0.482 -3.307 0.592; H 0.954 -3.815 0.343; O -1.875 -0.274 -3.294; H -2.507 -0.920 -3.643; H -1.149 -0.810 -2.898; O 1.390 -0.392 3.598; H 0.650 0.230 3.764; H 1.442 -0.487 2.595; O -0.081 -4.878 3.079; H 0.793 -5.192 3.357; H 0.003 -4.702 2.106; O -0.660 -2.275 3.712; H 0.172 -1.758 3.811; H -0.406 -3.222 3.588; O -3.681 -0.639 1.212; H -3.551 -0.625 2.192; H -4.479 -1.166 1.055; O -0.908 1.201 4.000; H -1.062 1.950 4.594; H -1.707 0.625 4.056; O 3.329 1.573 3.538; H 4.191 1.167 3.363; H 2.700 0.813 3.630"}], "run_times": ["a search by a learned potential (OrbMol-v2, with a cheap continuum), with single points by B3LYP-D4 in C-PCM water in PySCF, 4 runs (3 to 24 atoms): 18 to 431 s each on 8 vCPUs (AMD EPYC).", "relaxation of the likeliest forms by B3LYP-D4 in C-PCM water, in PySCF, 2 runs (19 to 22 atoms): 346 to 1,075 s each on 8 vCPUs (AMD EPYC).", "a search by a learned potential (OrbMol-v2, with a cheap continuum), with single points and forces by B3LYP-D4 in C-PCM water in PySCF, 3 runs (22 to 24 atoms): 222 to 939 s each on 8 vCPUs (AMD EPYC, Intel Xeon).", "relaxation of the likeliest forms by B3LYP-D4 in C-PCM water, in PySCF, 2 runs (3 to 8 atoms): 17 to 31 s each on 4 vCPUs (AMD EPYC).", "vibrations by B3LYP-D4 in C-PCM water, in PySCF, 2 runs (3 to 8 atoms): 5 to 59 s each on 4 vCPUs (AMD EPYC).", "def2-TZVPD single points in PySCF, in four functionals in SMD water, and in ωB97M-V also in C-PCM and a vacuum, 13 runs (3 to 24 atoms): 11 to 1,036 s each on 4 vCPUs (AMD EPYC, Intel Xeon).", "vibrations by B3LYP-D4 in C-PCM water, in PySCF, 6 runs (16 to 24 atoms): 232 to 945 s each on 16 vCPUs (AMD EPYC, Intel Xeon).", "a search of outer waters by a learned potential (OrbMol-v2, with a cheap continuum), 8 runs (44 to 60 atoms): 441 to 1,347 s each on 32 vCPUs (AMD EPYC, Intel Xeon).", "relaxation with outer waters by B3LYP-D4 in C-PCM water, in PySCF, 7 runs (44 to 57 atoms): 346 to 2,550 s each on 16 vCPUs (AMD EPYC, Intel Xeon).", "vibrations with outer waters by B3LYP-D4 in C-PCM water, in PySCF, 16 runs (44 to 60 atoms): 1,259 to 3,005 s each on 32 vCPUs (AMD EPYC, Intel Xeon).", "def2-TZVPD single points in PySCF, in three functionals in SMD water, 6 runs (44 to 55 atoms): 520 to 1,349 s each on 16 vCPUs (AMD EPYC, Intel Xeon).", "relaxation of the likeliest forms by B3LYP-D4 in C-PCM water, in PySCF, 2 runs (24 atoms): 907 to 1,622 s each on 16 vCPUs (AMD EPYC).", "def2-TZVPD single points in PySCF, in three functionals in SMD water, 2 runs (57 to 60 atoms): 1,075 to 1,374 s each on 32 vCPUs (AMD EPYC, Intel Xeon).", "relaxation with outer waters by B3LYP-D4 in C-PCM water, in PySCF (60 atoms): 1,939 s on 32 vCPUs (Intel Xeon)."]}